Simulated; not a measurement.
{"material": "amorphous Y₀.₆P₀.₄O₁.₉ on 4H-SiC", "family": "amorphous insulators on GaN and silicon carbide", "design": {"channel": "4H-SiC", "host": "Y", "guest": "P", "share": 0.4, "nitrogen": 0}, "what": "one periodic stack of amorphous Y₀.₆P₀.₄O₁.₉ and 4H-SiC(0001), with two interfaces", "formula": "Y19C120H24O73P13Si120", "method": "Quenched from the melt with the learned potential PET-MAD, and partly relaxed in r²SCAN with the channel's inner planes held. The barriers use this stack's line-up, HSE06 edges for the channel, and dielectric-dependent PBE0 edges for the vibrating glass. The channel is two mirrored halves, whose backs are capped with hydrogen and face each other across a gap.", "check_against_measurements": {"summary": "Barriers for holes were compared with 18 photoemission values from three groups, mostly of simple oxides on GaN. A change of insulator within one group's values was 0.63 eV off, against 1.03 eV for predicting no change, but among the metal oxides alone it was hardly better than predicting no change. Barriers for electrons failed the same check (1.6 eV off, no better than no change), and oxynitrides, the interface's own dipole and the other properties are unchecked.", "properties": {"barrier for holes": {"bar": "missed, with an error in a change of 0.63 eV, where 0.5 was allowed and predicting no change gives 1.03", "least_change_taken_as_resolved": "0.65 eV"}}, "failed": {"barrier for electrons": "an error in a change of 1.63 eV, against a bar of 0.50 and 1.60 for predicting no change"}}, "known_limit": "Against 12 measured cases on GaN and SiC, ten of this method's conduction edges were within about 0.8 eV, as often high as low. MgO's was about 3 eV too low, and that of an oxide of Al and Ti 1.5 eV too high. So a change in the barrier for electrons between insulators was no better than predicting none.", "caveats": ["By our own rule, a cell is partly crystallised if its cations' strongest Bragg peak is over half a perfect crystal's. Glassy ones have 0.15 to 0.4 of it, and some lie between.", "The hybrid's gaps of these glasses can miss those of real films by about 2 eV either way. Silica's is 9.9 eV against a measured 8.9 (Afanas'ev and Stesmans, 2000), and MgO's barriers on GaN are 2.3 eV for holes and 0.1 for electrons, against a measured 1.2 and 2.8 (Supardan and colleagues, 2019)."], "quench_ps": 14.1, "partly_crystallised": false, "strongest_bragg_peak_of_the_cations": 0.18, "barriers_ev": {"electrons": 1.549, "holes": 2.774}, "r2scan_gap_at_one_k_point_ev": 0.029, "largest_force_left_ev_angstrom": 0.11, "structure_from_learned_potential": {"lattice_angstrom": [[9.228, 5.328, 0.0], [-9.228, 5.328, 0.0], [0.0, 0.0, 45.063]], "sites_fractional": [["Si", 0.9984, 0.5017, 0.6083], ["Si", 0.163, 0.8333, 0.6058], ["Si", 0.9991, 0.001, 0.6049], ["Si", 0.1621, 0.3337, 0.6099], ["Si", 0.3268, 0.6676, 0.6084], ["Si", 0.3306, 0.1665, 0.6116], ["Si", 0.499, 0.5043, 0.608], ["Si", 0.6648, 0.8314, 0.6073], ["Si", 0.495, 0.997, 0.6097], ["Si", 0.665, 0.3344, 0.6096], ["Si", 0.8355, 0.6691, 0.6052], ["Si", 0.8314, 0.1705, 0.61], ["C", 0.1628, 0.6681, 0.5929], ["C", 0.3308, 0.0011, 0.5946], ["C", 0.1669, 0.1687, 0.5947], ["C", 0.3308, 0.5007, 0.5948], ["C", 0.499, 0.833, 0.5944], ["C", 0.4965, 0.3345, 0.5956], ["C", 0.6667, 0.667, 0.5932], ["C", 0.8305, 0.0009, 0.5946], ["C", 0.6627, 0.1657, 0.5949], ["C", 0.8307, 0.5003, 0.5939], ["C", 0.9991, 0.8349, 0.5913], ["C", 0.9979, 0.3342, 0.5939], ["Si", 0.166, 0.6667, 0.5519], ["Si", 0.3334, 0.0008, 0.5528], ["Si", 0.1677, 0.1677, 0.5528], ["Si", 0.3324, 0.4997, 0.5529], ["Si", 0.4998, 0.8336, 0.5527], ["Si", 0.4989, 0.333, 0.5533], ["Si", 0.6663, 0.6663, 0.5517], ["Si", 0.8324, 0.0006, 0.5525], ["Si", 0.666, 0.1665, 0.5532], ["Si", 0.8327, 0.4993, 0.5523], ["Si", 0.0002, 0.8334, 0.5508], ["Si", 0.9996, 0.3334, 0.5528], ["C", 0.1667, 0.5, 0.5384], ["C", 0.3333, 0.8333, 0.5384], ["C", 0.1667, 1.0, 0.5384], ["C", 0.3333, 0.3333, 0.5384], ["C", 0.5, 0.6667, 0.5384], ["C", 0.5, 0.1667, 0.5384], ["C", 0.6667, 0.5, 0.5384], ["C", 0.8333, 0.8333, 0.5384], ["C", 0.6667, 1.0, 0.5384], ["C", 0.8333, 0.3333, 0.5384], ["C", 0.0, 0.6667, 0.5384], ["C", 0.0, 0.1667, 0.5384], ["Si", 0.1667, 0.5, 0.4964], ["Si", 0.3333, 0.8333, 0.4964], ["Si", 0.1667, 1.0, 0.4964], ["Si", 0.3333, 0.3333, 0.4964], ["Si", 0.5, 0.6667, 0.4964], ["Si", 0.5, 0.1667, 0.4964], ["Si", 0.6667, 0.5, 0.4964], ["Si", 0.8333, 0.8333, 0.4964], ["Si", 0.6667, 1.0, 0.4964], ["Si", 0.8333, 0.3333, 0.4964], ["Si", 0.0, 0.6667, 0.4964], ["Si", 0.0, 0.1667, 0.4964], ["C", 0.1667, 0.6667, 0.4824], ["C", 0.3333, 0.0, 0.4824], ["C", 0.1667, 0.1667, 0.4824], ["C", 0.3333, 0.5, 0.4824], ["C", 0.5, 0.8333, 0.4824], ["C", 0.5, 0.3333, 0.4824], ["C", 0.6667, 0.6667, 0.4824], ["C", 0.8333, 0.0, 0.4824], ["C", 0.6667, 0.1667, 0.4824], ["C", 0.8333, 0.5, 0.4824], ["C", 0.0, 0.8333, 0.4824], ["C", 0.0, 0.3333, 0.4824], ["Si", 0.1667, 0.6667, 0.4405], ["Si", 0.3333, 0.0, 0.4405], ["Si", 0.1667, 0.1667, 0.4405], ["Si", 0.3333, 0.5, 0.4405], ["Si", 0.5, 0.8333, 0.4405], ["Si", 0.5, 0.3333, 0.4405], ["Si", 0.6667, 0.6667, 0.4405], ["Si", 0.8333, 0.0, 0.4405], ["Si", 0.6667, 0.1667, 0.4405], ["Si", 0.8333, 0.5, 0.4405], ["Si", 0.0, 0.8333, 0.4405], ["Si", 0.0, 0.3333, 0.4405], ["C", 1.0, 0.5, 0.4267], ["C", 0.1667, 0.8333, 0.4267], ["C", 0.0, 0.0, 0.4267], ["C", 0.1667, 0.3333, 0.4267], ["C", 0.3333, 0.6667, 0.4267], ["C", 0.3333, 0.1667, 0.4267], ["C", 0.5, 0.5, 0.4267], ["C", 0.6667, 0.8333, 0.4267], ["C", 0.5, 1.0, 0.4267], ["C", 0.6667, 0.3333, 0.4267], ["C", 0.8333, 0.6667, 0.4267], ["C", 0.8333, 0.1667, 0.4267], ["Si", 1.0, 0.5, 0.3846], ["Si", 0.1667, 0.8333, 0.3846], ["Si", 0.0, 0.0, 0.3846], ["Si", 0.1667, 0.3333, 0.3846], ["Si", 0.3333, 0.6667, 0.3846], ["Si", 0.3333, 0.1667, 0.3846], ["Si", 0.5, 0.5, 0.3846], ["Si", 0.6667, 0.8333, 0.3846], ["Si", 0.5, 1.0, 0.3846], ["Si", 0.6667, 0.3333, 0.3846], ["Si", 0.8333, 0.6667, 0.3846], ["Si", 0.8333, 0.1667, 0.3846], ["C", 0.1667, 0.6667, 0.3706], ["C", 0.3333, 0.0, 0.3706], ["C", 0.1667, 0.1667, 0.3706], ["C", 0.3333, 0.5, 0.3706], ["C", 0.5, 0.8333, 0.3706], ["C", 0.5, 0.3333, 0.3706], ["C", 0.6667, 0.6667, 0.3706], ["C", 0.8333, 0.0, 0.3706], ["C", 0.6667, 0.1667, 0.3706], ["C", 0.8333, 0.5, 0.3706], ["C", 0.0, 0.8333, 0.3706], ["C", 0.0, 0.3333, 0.3706], ["H", 0.1667, 0.6667, 0.3469], ["H", 0.3333, 0.0, 0.3469], ["H", 0.1667, 0.1667, 0.3469], ["H", 0.3333, 0.5, 0.3469], ["H", 0.5, 0.8333, 0.3469], ["H", 0.5, 0.3333, 0.3469], ["H", 0.6667, 0.6667, 0.3469], ["H", 0.8333, 0.0, 0.3469], ["H", 0.6667, 0.1667, 0.3469], ["H", 0.8333, 0.5, 0.3469], ["H", 0.0, 0.8333, 0.3469], ["H", 0.0, 0.3333, 0.3469], ["Si", 0.0037, 0.506, 0.9993], ["Si", 0.1749, 0.838, 0.999], ["Si", 0.0071, 0.0042, 0.9978], ["Si", 0.1643, 0.3352, 0.9987], ["Si", 0.3336, 0.6689, 0.9987], ["Si", 0.3386, 0.1696, 0.9977], ["Si", 0.4895, 0.4954, 0.0015], ["Si", 0.6686, 0.8322, 0.9985], ["Si", 0.506, 0.0065, 0.999], ["Si", 0.6718, 0.3453, 0.0002], ["Si", 0.8474, 0.6754, 0.0017], ["Si", 0.8336, 0.1705, 0.9976], ["C", 0.1698, 0.6702, 0.0139], ["C", 0.3391, 0.0054, 0.0132], ["C", 0.1719, 0.1716, 0.0125], ["C", 0.3287, 0.5015, 0.0144], ["C", 0.5032, 0.8366, 0.0131], ["C", 0.5, 0.3346, 0.0143], ["C", 0.6678, 0.6643, 0.0128], ["C", 0.8359, 0.0022, 0.0119], ["C", 0.67, 0.1739, 0.0132], ["C", 0.8388, 0.5056, 0.0149], ["C", 0.009, 0.8413, 0.0147], ["C", 0.9997, 0.3353, 0.0133], ["Si", 0.1672, 0.6673, 0.0554], ["Si", 0.3342, 0.0011, 0.0552], ["Si", 0.1677, 0.1674, 0.0548], ["Si", 0.3318, 0.5001, 0.0558], ["Si", 0.5005, 0.8341, 0.0551], ["Si", 0.4995, 0.3328, 0.0558], ["Si", 0.6668, 0.6663, 0.0554], ["Si", 0.8338, 0.0006, 0.0546], ["Si", 0.6674, 0.1678, 0.0552], ["Si", 0.8345, 0.5007, 0.0561], ["Si", 0.002, 0.8351, 0.0558], ["Si", 0.9999, 0.3334, 0.0551], ["C", 0.1667, 0.5, 0.0697], ["C", 0.3333, 0.8333, 0.0697], ["C", 0.1667, 1.0, 0.0697], ["C", 0.3333, 0.3333, 0.0697], ["C", 0.5, 0.6667, 0.0697], ["C", 0.5, 0.1667, 0.0697], ["C", 0.6667, 0.5, 0.0697], ["C", 0.8333, 0.8333, 0.0697], ["C", 0.6667, 1.0, 0.0697], ["C", 0.8333, 0.3333, 0.0697], ["C", 0.0, 0.6667, 0.0697], ["C", 0.0, 0.1667, 0.0697], ["Si", 0.1667, 0.5, 0.1117], ["Si", 0.3333, 0.8333, 0.1117], ["Si", 0.1667, 1.0, 0.1117], ["Si", 0.3333, 0.3333, 0.1117], ["Si", 0.5, 0.6667, 0.1117], ["Si", 0.5, 0.1667, 0.1117], ["Si", 0.6667, 0.5, 0.1117], ["Si", 0.8333, 0.8333, 0.1117], ["Si", 0.6667, 1.0, 0.1117], ["Si", 0.8333, 0.3333, 0.1117], ["Si", 0.0, 0.6667, 0.1117], ["Si", 0.0, 0.1667, 0.1117], ["C", 0.1667, 0.6667, 0.1257], ["C", 0.3333, 0.0, 0.1257], ["C", 0.1667, 0.1667, 0.1257], ["C", 0.3333, 0.5, 0.1257], ["C", 0.5, 0.8333, 0.1257], ["C", 0.5, 0.3333, 0.1257], ["C", 0.6667, 0.6667, 0.1257], ["C", 0.8333, 0.0, 0.1257], ["C", 0.6667, 0.1667, 0.1257], ["C", 0.8333, 0.5, 0.1257], ["C", 0.0, 0.8333, 0.1257], ["C", 0.0, 0.3333, 0.1257], ["Si", 0.1667, 0.6667, 0.1676], ["Si", 0.3333, 0.0, 0.1676], ["Si", 0.1667, 0.1667, 0.1676], ["Si", 0.3333, 0.5, 0.1676], ["Si", 0.5, 0.8333, 0.1676], ["Si", 0.5, 0.3333, 0.1676], ["Si", 0.6667, 0.6667, 0.1676], ["Si", 0.8333, 0.0, 0.1676], ["Si", 0.6667, 0.1667, 0.1676], ["Si", 0.8333, 0.5, 0.1676], ["Si", 0.0, 0.8333, 0.1676], ["Si", 0.0, 0.3333, 0.1676], ["C", 1.0, 0.5, 0.1815], ["C", 0.1667, 0.8333, 0.1815], ["C", 0.0, 0.0, 0.1815], ["C", 0.1667, 0.3333, 0.1815], ["C", 0.3333, 0.6667, 0.1815], ["C", 0.3333, 0.1667, 0.1815], ["C", 0.5, 0.5, 0.1815], ["C", 0.6667, 0.8333, 0.1815], ["C", 0.5, 1.0, 0.1815], ["C", 0.6667, 0.3333, 0.1815], ["C", 0.8333, 0.6667, 0.1815], ["C", 0.8333, 0.1667, 0.1815], ["Si", 1.0, 0.5, 0.2235], ["Si", 0.1667, 0.8333, 0.2235], ["Si", 0.0, 0.0, 0.2235], ["Si", 0.1667, 0.3333, 0.2235], ["Si", 0.3333, 0.6667, 0.2235], ["Si", 0.3333, 0.1667, 0.2235], ["Si", 0.5, 0.5, 0.2235], ["Si", 0.6667, 0.8333, 0.2235], ["Si", 0.5, 1.0, 0.2235], ["Si", 0.6667, 0.3333, 0.2235], ["Si", 0.8333, 0.6667, 0.2235], ["Si", 0.8333, 0.1667, 0.2235], ["C", 0.1667, 0.6667, 0.2375], ["C", 0.3333, 0.0, 0.2375], ["C", 0.1667, 0.1667, 0.2375], ["C", 0.3333, 0.5, 0.2375], ["C", 0.5, 0.8333, 0.2375], ["C", 0.5, 0.3333, 0.2375], ["C", 0.6667, 0.6667, 0.2375], ["C", 0.8333, 0.0, 0.2375], ["C", 0.6667, 0.1667, 0.2375], ["C", 0.8333, 0.5, 0.2375], ["C", 0.0, 0.8333, 0.2375], ["C", 0.0, 0.3333, 0.2375], ["H", 0.1667, 0.6667, 0.2612], ["H", 0.3333, 0.0, 0.2612], ["H", 0.1667, 0.1667, 0.2612], ["H", 0.3333, 0.5, 0.2612], ["H", 0.5, 0.8333, 0.2612], ["H", 0.5, 0.3333, 0.2612], ["H", 0.6667, 0.6667, 0.2612], ["H", 0.8333, 0.0, 0.2612], ["H", 0.6667, 0.1667, 0.2612], ["H", 0.8333, 0.5, 0.2612], ["H", 0.0, 0.8333, 0.2612], ["H", 0.0, 0.3333, 0.2612], ["O", 0.3281, 0.6656, 0.8891], ["Y", 0.5222, 0.1707, 0.6752], ["O", 0.253, 0.9234, 0.7037], ["O", 0.5169, 0.0157, 0.9625], ["P", 0.8133, 0.5081, 0.7349], ["O", 0.062, 0.7448, 0.8217], ["P", 0.9954, 0.8376, 0.6549], ["Y", 0.5546, 0.2093, 0.9317], ["O", 0.9349, 0.4189, 0.8175], ["O", 0.7716, 0.4885, 0.8574], ["O", 0.4224, 0.2238, 0.7122], ["Y", 0.5377, 0.2436, 0.7528], ["O", 0.3562, 0.1809, 0.9606], ["O", 0.8762, 0.2104, 0.7865], ["O", 0.8317, 0.1813, 0.9615], ["O", 0.5171, 0.5371, 0.6445], ["Y", 0.4952, 0.8294, 0.9358], ["P", 0.2317, 0.1766, 0.8019], ["P", 0.5915, 0.7203, 0.807], ["Y", 0.5578, 0.6532, 0.7298], ["O", 0.7545, 0.3488, 0.7264], ["O", 0.3667, 0.1407, 0.8909], ["O", 0.4327, 0.7941, 0.7323], ["O", 0.6977, 0.9243, 0.7369], ["Y", 0.3157, 0.3236, 0.9313], ["O", 0.5226, 0.6526, 0.7777], ["P", 0.0999, 0.8675, 0.797], ["P", 0.8433, 0.4965, 0.8884], ["O", 0.388, 0.4736, 0.8721], ["O", 0.4752, 0.9849, 0.6452], ["P", 0.3509, 0.9933, 0.8858], ["O", 0.9133, 0.9274, 0.9053], ["O", 0.6539, 0.6242, 0.8199], ["Y", 0.0005, 0.3537, 0.6726], ["P", 0.1953, 0.4396, 0.7263], ["O", 0.1945, 0.8696, 0.893], ["O", 0.9999, 0.9757, 0.6413], ["O", 0.1567, 0.3342, 0.9619], ["O", 0.3525, 0.1927, 0.782], ["O", 0.8703, 0.6896, 0.9656], ["O", 0.1864, 0.8434, 0.9634], ["O", 0.6663, 0.8091, 0.6439], ["O", 0.6405, 0.7298, 0.9081], ["O", 0.7088, 0.8829, 0.8033], ["Y", 0.9834, 0.3534, 0.9348], ["O", 0.4611, 0.48, 0.9653], ["O", 0.6767, 0.5147, 0.747], ["O", 0.1598, 0.0189, 0.8171], ["O", 0.1577, 0.4552, 0.7585], ["O", 0.1532, 0.327, 0.6453], ["Y", 0.8907, 0.0055, 0.7673], ["O", 0.5377, 0.4143, 0.9124], ["O", 0.6725, 0.3726, 0.9644], ["O", 0.349, 0.4633, 0.725], ["O", 0.3374, 0.6701, 0.9628], ["Y", 0.6164, 0.57, 0.8712], ["O", 0.0955, 0.2836, 0.713], ["O", 0.8622, 0.7007, 0.6419], ["P", 0.5644, 0.9491, 0.7331], ["O", 0.1897, 0.5031, 0.8484], ["Y", 0.6107, 0.9478, 0.8489], ["O", 0.688, 0.6617, 0.6876], ["O", 0.0233, 0.0035, 0.9623], ["O", 0.8259, 0.6159, 0.9045], ["O", 0.9977, 0.507, 0.6434], ["O", 0.3108, 0.6759, 0.6428], ["Y", 0.8278, 0.5688, 0.8056], ["O", 0.9239, 0.5698, 0.7615], ["O", 0.046, 0.9964, 0.7364], ["O", 0.9386, 0.8256, 0.788], ["O", 0.8954, 0.6095, 0.7096], ["O", 0.7776, 0.3496, 0.9044], ["Y", 0.0346, 0.8467, 0.9347], ["O", 0.4827, 0.6918, 0.6841], ["O", 0.3314, 0.1607, 0.6476], ["O", 0.662, 0.3341, 0.6449], ["O", 0.3802, 0.9472, 0.8543], ["O", 0.1054, 0.1752, 0.7841], ["O", 0.7058, 0.9832, 0.896], ["O", 0.8367, 0.1762, 0.6454], ["Y", 0.0695, 0.8074, 0.7316], ["O", 0.1709, 0.5417, 0.7053], ["O", 0.5693, 0.0143, 0.702], ["O", 0.7247, 0.1645, 0.8319], ["P", 0.7644, 0.8774, 0.894], ["O", 0.132, 0.8324, 0.6429], ["Y", 0.121, 0.3797, 0.8031], ["Y", 0.3428, 0.7942, 0.6834], ["P", 0.8033, 0.2721, 0.807], ["O", 0.7462, 0.8333, 0.8608], ["O", 0.4683, 0.9888, 0.9051], ["P", 0.5906, 0.674, 0.6654], ["O", 0.2699, 0.2977, 0.8236], ["O", 0.7024, 0.3209, 0.7928], ["O", 0.5585, 0.0467, 0.757], ["O", 0.1685, 0.3943, 0.901], ["O", 0.6585, 0.8094, 0.9625], ["O", 0.0028, 0.5103, 0.9635], ["O", 0.0049, 0.5503, 0.8854], ["P", 0.2691, 0.5075, 0.878], ["Y", 0.6669, 0.5902, 0.9442], ["O", 0.998, 0.8651, 0.687], ["Y", 0.1977, 0.123, 0.7008], ["Y", 0.1816, 0.7102, 0.8585], ["O", 0.4829, 0.7248, 0.8292]]}, "structure_after_r2scan": {"lattice_angstrom": [[9.228, 5.328, 0.0], [-9.228, 5.328, 0.0], [0.0, 0.0, 45.063]], "sites_fractional": [["Si", 0.9994, 0.4997, 0.6089], ["Si", 0.1634, 0.8308, 0.6058], ["Si", 0.9995, 0.9989, 0.6056], ["Si", 0.1639, 0.3314, 0.6099], ["Si", 0.3275, 0.6652, 0.6084], ["Si", 0.3322, 0.1642, 0.6123], ["Si", 0.4993, 0.5016, 0.6078], ["Si", 0.6645, 0.8284, 0.6078], ["Si", 0.4958, 0.9947, 0.61], ["Si", 0.6665, 0.3333, 0.6099], ["Si", 0.8351, 0.6662, 0.6051], ["Si", 0.8311, 0.1675, 0.6105], ["C", 0.1628, 0.6654, 0.5932], ["C", 0.3313, 0.9988, 0.595], ["C", 0.1673, 0.1657, 0.5951], ["C", 0.331, 0.498, 0.5948], ["C", 0.4992, 0.8307, 0.5947], ["C", 0.4966, 0.332, 0.5959], ["C", 0.6666, 0.6647, 0.5934], ["C", 0.8303, 0.9981, 0.5953], ["C", 0.6624, 0.1634, 0.5953], ["C", 0.8313, 0.498, 0.5941], ["C", 0.999, 0.8329, 0.5916], ["C", 0.9977, 0.3313, 0.5944], ["Si", 0.1661, 0.6663, 0.5521], ["Si", 0.3336, 0.0006, 0.5529], ["Si", 0.168, 0.1673, 0.553], ["Si", 0.3326, 0.4996, 0.5529], ["Si", 0.5002, 0.8335, 0.5528], ["Si", 0.4991, 0.3326, 0.5534], ["Si", 0.6665, 0.6663, 0.5518], ["Si", 0.8325, 0.0003, 0.5527], ["Si", 0.6663, 0.1663, 0.5533], ["Si", 0.8332, 0.4992, 0.5524], ["Si", 0.0003, 0.8334, 0.5509], ["Si", 0.9998, 0.3333, 0.5529], ["C", 0.1667, 0.5, 0.5384], ["C", 0.3333, 0.8333, 0.5384], ["C", 0.1667, 1.0, 0.5384], ["C", 0.3333, 0.3333, 0.5384], ["C", 0.5, 0.6667, 0.5384], ["C", 0.5, 0.1667, 0.5384], ["C", 0.6667, 0.5, 0.5384], ["C", 0.8333, 0.8333, 0.5384], ["C", 0.6667, 1.0, 0.5384], ["C", 0.8333, 0.3333, 0.5384], ["C", 0.0, 0.6667, 0.5384], ["C", 0.0, 0.1667, 0.5384], ["Si", 0.1667, 0.5, 0.4964], ["Si", 0.3333, 0.8333, 0.4964], ["Si", 0.1667, 1.0, 0.4964], ["Si", 0.3333, 0.3333, 0.4964], ["Si", 0.5, 0.6667, 0.4964], ["Si", 0.5, 0.1667, 0.4964], ["Si", 0.6667, 0.5, 0.4964], ["Si", 0.8333, 0.8333, 0.4964], ["Si", 0.6667, 1.0, 0.4964], ["Si", 0.8333, 0.3333, 0.4964], ["Si", 0.0, 0.6667, 0.4964], ["Si", 0.0, 0.1667, 0.4964], ["C", 0.1667, 0.6667, 0.4824], ["C", 0.3333, 0.0, 0.4824], ["C", 0.1667, 0.1667, 0.4824], ["C", 0.3333, 0.5, 0.4824], ["C", 0.5, 0.8333, 0.4824], ["C", 0.5, 0.3333, 0.4824], ["C", 0.6667, 0.6667, 0.4824], ["C", 0.8333, 0.0, 0.4824], ["C", 0.6667, 0.1667, 0.4824], ["C", 0.8333, 0.5, 0.4824], ["C", 0.0, 0.8333, 0.4824], ["C", 0.0, 0.3333, 0.4824], ["Si", 0.1667, 0.6667, 0.4405], ["Si", 0.3333, 0.0, 0.4405], ["Si", 0.1667, 0.1667, 0.4405], ["Si", 0.3333, 0.5, 0.4405], ["Si", 0.5, 0.8333, 0.4405], ["Si", 0.5, 0.3333, 0.4405], ["Si", 0.6667, 0.6667, 0.4405], ["Si", 0.8333, 0.0, 0.4405], ["Si", 0.6667, 0.1667, 0.4405], ["Si", 0.8333, 0.5, 0.4405], ["Si", 0.0, 0.8333, 0.4405], ["Si", 0.0, 0.3333, 0.4405], ["C", 1.0, 0.5, 0.4267], ["C", 0.1667, 0.8333, 0.4267], ["C", 0.0, 0.0, 0.4267], ["C", 0.1667, 0.3333, 0.4267], ["C", 0.3333, 0.6667, 0.4267], ["C", 0.3333, 0.1667, 0.4267], ["C", 0.5, 0.5, 0.4267], ["C", 0.6667, 0.8333, 0.4267], ["C", 0.5, 1.0, 0.4267], ["C", 0.6667, 0.3333, 0.4267], ["C", 0.8333, 0.6667, 0.4267], ["C", 0.8333, 0.1667, 0.4267], ["Si", 1.0, 0.5, 0.3846], ["Si", 0.1667, 0.8333, 0.3846], ["Si", 0.0, 0.0, 0.3846], ["Si", 0.1667, 0.3333, 0.3846], ["Si", 0.3333, 0.6667, 0.3846], ["Si", 0.3333, 0.1667, 0.3846], ["Si", 0.5, 0.5, 0.3846], ["Si", 0.6667, 0.8333, 0.3846], ["Si", 0.5, 1.0, 0.3846], ["Si", 0.6667, 0.3333, 0.3846], ["Si", 0.8333, 0.6667, 0.3846], ["Si", 0.8333, 0.1667, 0.3846], ["C", 0.1667, 0.6667, 0.3706], ["C", 0.3333, 0.0, 0.3706], ["C", 0.1667, 0.1667, 0.3706], ["C", 0.3333, 0.5, 0.3706], ["C", 0.5, 0.8333, 0.3706], ["C", 0.5, 0.3333, 0.3706], ["C", 0.6667, 0.6667, 0.3706], ["C", 0.8333, 0.0, 0.3706], ["C", 0.6667, 0.1667, 0.3706], ["C", 0.8333, 0.5, 0.3706], ["C", 0.0, 0.8333, 0.3706], ["C", 0.0, 0.3333, 0.3706], ["H", 0.1667, 0.6667, 0.3469], ["H", 0.3333, 0.0, 0.3469], ["H", 0.1667, 0.1667, 0.3469], ["H", 0.3333, 0.5, 0.3469], ["H", 0.5, 0.8333, 0.3469], ["H", 0.5, 0.3333, 0.3469], ["H", 0.6667, 0.6667, 0.3469], ["H", 0.8333, 0.0, 0.3469], ["H", 0.6667, 0.1667, 0.3469], ["H", 0.8333, 0.5, 0.3469], ["H", 0.0, 0.8333, 0.3469], ["H", 0.0, 0.3333, 0.3469], ["Si", 0.0028, 0.5043, 0.9994], ["Si", 0.1743, 0.8367, 0.9991], ["Si", 0.0077, 0.0033, 0.9976], ["Si", 0.1645, 0.3345, 0.9987], ["Si", 0.3334, 0.6676, 0.9991], ["Si", 0.3381, 0.1684, 0.9977], ["Si", 0.4904, 0.4956, 0.001], ["Si", 0.6681, 0.8311, 0.9983], ["Si", 0.5057, 0.0032, 0.9991], ["Si", 0.6705, 0.3412, 0.0001], ["Si", 0.8451, 0.6736, 0.0015], ["Si", 0.8337, 0.1687, 0.998], ["C", 0.1676, 0.6676, 0.0143], ["C", 0.3375, 0.0029, 0.0134], ["C", 0.1704, 0.1692, 0.0128], ["C", 0.3283, 0.4993, 0.0146], ["C", 0.5016, 0.8338, 0.0136], ["C", 0.499, 0.3329, 0.0143], ["C", 0.6666, 0.6629, 0.0131], ["C", 0.8349, 0.9994, 0.0121], ["C", 0.6683, 0.1704, 0.0136], ["C", 0.8365, 0.5028, 0.0148], ["C", 0.0066, 0.8382, 0.0148], ["C", 0.9988, 0.3331, 0.0137], ["Si", 0.1673, 0.6673, 0.0556], ["Si", 0.3346, 0.0012, 0.0552], ["Si", 0.168, 0.1676, 0.0549], ["Si", 0.3323, 0.5001, 0.0559], ["Si", 0.5007, 0.834, 0.0553], ["Si", 0.4998, 0.333, 0.0557], ["Si", 0.6669, 0.6662, 0.0553], ["Si", 0.8343, 0.0005, 0.0546], ["Si", 0.6675, 0.1677, 0.0553], ["Si", 0.8344, 0.5007, 0.056], ["Si", 0.0021, 0.8351, 0.0559], ["Si", 0.0002, 0.3337, 0.0553], ["C", 0.1667, 0.5, 0.0697], ["C", 0.3333, 0.8333, 0.0697], ["C", 0.1667, 1.0, 0.0697], ["C", 0.3333, 0.3333, 0.0697], ["C", 0.5, 0.6667, 0.0697], ["C", 0.5, 0.1667, 0.0697], ["C", 0.6667, 0.5, 0.0697], ["C", 0.8333, 0.8333, 0.0697], ["C", 0.6667, 1.0, 0.0697], ["C", 0.8333, 0.3333, 0.0697], ["C", 0.0, 0.6667, 0.0697], ["C", 0.0, 0.1667, 0.0697], ["Si", 0.1667, 0.5, 0.1117], ["Si", 0.3333, 0.8333, 0.1117], ["Si", 0.1667, 1.0, 0.1117], ["Si", 0.3333, 0.3333, 0.1117], ["Si", 0.5, 0.6667, 0.1117], ["Si", 0.5, 0.1667, 0.1117], ["Si", 0.6667, 0.5, 0.1117], ["Si", 0.8333, 0.8333, 0.1117], ["Si", 0.6667, 1.0, 0.1117], ["Si", 0.8333, 0.3333, 0.1117], ["Si", 0.0, 0.6667, 0.1117], ["Si", 0.0, 0.1667, 0.1117], ["C", 0.1667, 0.6667, 0.1257], ["C", 0.3333, 0.0, 0.1257], ["C", 0.1667, 0.1667, 0.1257], ["C", 0.3333, 0.5, 0.1257], ["C", 0.5, 0.8333, 0.1257], ["C", 0.5, 0.3333, 0.1257], ["C", 0.6667, 0.6667, 0.1257], ["C", 0.8333, 0.0, 0.1257], ["C", 0.6667, 0.1667, 0.1257], ["C", 0.8333, 0.5, 0.1257], ["C", 0.0, 0.8333, 0.1257], ["C", 0.0, 0.3333, 0.1257], ["Si", 0.1667, 0.6667, 0.1676], ["Si", 0.3333, 0.0, 0.1676], ["Si", 0.1667, 0.1667, 0.1676], ["Si", 0.3333, 0.5, 0.1676], ["Si", 0.5, 0.8333, 0.1676], ["Si", 0.5, 0.3333, 0.1676], ["Si", 0.6667, 0.6667, 0.1676], ["Si", 0.8333, 0.0, 0.1676], ["Si", 0.6667, 0.1667, 0.1676], ["Si", 0.8333, 0.5, 0.1676], ["Si", 0.0, 0.8333, 0.1676], ["Si", 0.0, 0.3333, 0.1676], ["C", 1.0, 0.5, 0.1815], ["C", 0.1667, 0.8333, 0.1815], ["C", 0.0, 0.0, 0.1815], ["C", 0.1667, 0.3333, 0.1815], ["C", 0.3333, 0.6667, 0.1815], ["C", 0.3333, 0.1667, 0.1815], ["C", 0.5, 0.5, 0.1815], ["C", 0.6667, 0.8333, 0.1815], ["C", 0.5, 1.0, 0.1815], ["C", 0.6667, 0.3333, 0.1815], ["C", 0.8333, 0.6667, 0.1815], ["C", 0.8333, 0.1667, 0.1815], ["Si", 1.0, 0.5, 0.2235], ["Si", 0.1667, 0.8333, 0.2235], ["Si", 0.0, 0.0, 0.2235], ["Si", 0.1667, 0.3333, 0.2235], ["Si", 0.3333, 0.6667, 0.2235], ["Si", 0.3333, 0.1667, 0.2235], ["Si", 0.5, 0.5, 0.2235], ["Si", 0.6667, 0.8333, 0.2235], ["Si", 0.5, 1.0, 0.2235], ["Si", 0.6667, 0.3333, 0.2235], ["Si", 0.8333, 0.6667, 0.2235], ["Si", 0.8333, 0.1667, 0.2235], ["C", 0.1667, 0.6667, 0.2375], ["C", 0.3333, 0.0, 0.2375], ["C", 0.1667, 0.1667, 0.2375], ["C", 0.3333, 0.5, 0.2375], ["C", 0.5, 0.8333, 0.2375], ["C", 0.5, 0.3333, 0.2375], ["C", 0.6667, 0.6667, 0.2375], ["C", 0.8333, 0.0, 0.2375], ["C", 0.6667, 0.1667, 0.2375], ["C", 0.8333, 0.5, 0.2375], ["C", 0.0, 0.8333, 0.2375], ["C", 0.0, 0.3333, 0.2375], ["H", 0.1667, 0.6667, 0.2612], ["H", 0.3333, 0.0, 0.2612], ["H", 0.1667, 0.1667, 0.2612], ["H", 0.3333, 0.5, 0.2612], ["H", 0.5, 0.8333, 0.2612], ["H", 0.5, 0.3333, 0.2612], ["H", 0.6667, 0.6667, 0.2612], ["H", 0.8333, 0.0, 0.2612], ["H", 0.6667, 0.1667, 0.2612], ["H", 0.8333, 0.5, 0.2612], ["H", 0.0, 0.8333, 0.2612], ["H", 0.0, 0.3333, 0.2612], ["O", 0.3111, 0.6393, 0.8908], ["Y", 0.5336, 0.1696, 0.6753], ["O", 0.251, 0.9045, 0.7046], ["O", 0.5161, 0.007, 0.9631], ["P", 0.8084, 0.4824, 0.735], ["O", 0.0574, 0.7141, 0.8196], ["P", 0.995, 0.8309, 0.6547], ["Y", 0.5449, 0.1938, 0.9311], ["O", 0.9311, 0.3898, 0.818], ["O", 0.7589, 0.4583, 0.8572], ["O", 0.4212, 0.2028, 0.7129], ["Y", 0.5312, 0.2132, 0.7534], ["O", 0.3525, 0.1766, 0.9609], ["O", 0.8751, 0.1805, 0.7873], ["O", 0.8311, 0.1761, 0.9623], ["O", 0.5159, 0.5293, 0.6446], ["Y", 0.4892, 0.8154, 0.9351], ["P", 0.2286, 0.1464, 0.8035], ["P", 0.5827, 0.684, 0.8065], ["Y", 0.552, 0.6333, 0.7295], ["O", 0.7452, 0.3234, 0.7257], ["O", 0.3567, 0.1193, 0.8888], ["O", 0.4319, 0.7747, 0.733], ["O", 0.6961, 0.9029, 0.7372], ["Y", 0.3111, 0.3184, 0.9308], ["O", 0.5086, 0.6162, 0.7778], ["P", 0.0908, 0.8377, 0.7954], ["P", 0.8344, 0.4744, 0.8876], ["O", 0.3743, 0.4453, 0.8781], ["O", 0.4791, 0.982, 0.646], ["P", 0.3395, 0.9707, 0.8856], ["O", 0.8891, 0.9028, 0.9081], ["O", 0.6482, 0.5907, 0.8192], ["Y", 0.0037, 0.3455, 0.6721], ["P", 0.1918, 0.4151, 0.7263], ["O", 0.1805, 0.8485, 0.8919], ["O", 0.0008, 0.9714, 0.6423], ["O", 0.1553, 0.3307, 0.9624], ["O", 0.354, 0.1688, 0.7845], ["O", 0.8662, 0.686, 0.9655], ["O", 0.1818, 0.8385, 0.9637], ["O", 0.6635, 0.8025, 0.6448], ["O", 0.6215, 0.6987, 0.9082], ["O", 0.6969, 0.8476, 0.8032], ["Y", 0.9758, 0.3468, 0.9346], ["O", 0.4625, 0.4785, 0.965], ["O", 0.6783, 0.4902, 0.7505], ["O", 0.1546, 0.9844, 0.8172], ["O", 0.1555, 0.4242, 0.759], ["O", 0.1555, 0.3221, 0.6454], ["Y", 0.8907, 0.9798, 0.7668], ["O", 0.532, 0.3881, 0.913], ["O", 0.6686, 0.3612, 0.9644], ["O", 0.3463, 0.4411, 0.7247], ["O", 0.3324, 0.664, 0.9636], ["Y", 0.6032, 0.5424, 0.8695], ["O", 0.0925, 0.2606, 0.7126], ["O", 0.861, 0.6952, 0.6421], ["P", 0.5635, 0.9291, 0.734], ["O", 0.1854, 0.4779, 0.849], ["Y", 0.6037, 0.9152, 0.8458], ["O", 0.6852, 0.6499, 0.6879], ["O", 0.0263, 0.9996, 0.9624], ["O", 0.8174, 0.5958, 0.9032], ["O", 0.9995, 0.5024, 0.6442], ["O", 0.3117, 0.6694, 0.6431], ["Y", 0.82, 0.5364, 0.8031], ["O", 0.9259, 0.5396, 0.7603], ["O", 0.0483, 0.9741, 0.7371], ["O", 0.9286, 0.7967, 0.788], ["O", 0.8816, 0.5858, 0.7096], ["O", 0.7708, 0.3323, 0.9056], ["Y", 0.0317, 0.8394, 0.9341], ["O", 0.4797, 0.6777, 0.6847], ["O", 0.3352, 0.1558, 0.6485], ["O", 0.6652, 0.3342, 0.6453], ["O", 0.3769, 0.9181, 0.8558], ["O", 0.1033, 0.1462, 0.7857], ["O", 0.6789, 0.9461, 0.8944], ["O", 0.833, 0.1706, 0.6461], ["Y", 0.066, 0.7825, 0.7303], ["O", 0.166, 0.5204, 0.707], ["O", 0.5674, 0.0012, 0.704], ["O", 0.7232, 0.1365, 0.8324], ["P", 0.7445, 0.8455, 0.894], ["O", 0.1324, 0.8278, 0.6431], ["Y", 0.1186, 0.3513, 0.8034], ["Y", 0.3516, 0.7916, 0.6826], ["P", 0.8013, 0.2429, 0.8072], ["O", 0.7389, 0.8013, 0.8613], ["O", 0.4455, 0.9671, 0.9082], ["P", 0.5894, 0.6647, 0.6654], ["O", 0.2609, 0.2613, 0.8266], ["O", 0.6994, 0.2895, 0.7928], ["O", 0.5583, 0.0211, 0.7594], ["O", 0.1474, 0.3685, 0.9017], ["O", 0.6552, 0.8082, 0.9628], ["O", 0.0, 0.5056, 0.9638], ["O", 0.9962, 0.5283, 0.8854], ["P", 0.2548, 0.4825, 0.8795], ["Y", 0.6659, 0.5677, 0.9427], ["O", 0.9977, 0.8518, 0.6871], ["Y", 0.1987, 0.1038, 0.7002], ["Y", 0.1723, 0.6867, 0.8578], ["O", 0.4775, 0.6831, 0.8306]]}, "definitions": "The barrier for holes is the channel's valence edge less the insulator's, and that for electrons is the insulator's conduction edge less the channel's. By our own rule, the glass's valence edge passes over one filled level for every 20 anions, which in oxides usually puts it 0.2 to 0.7 eV under the highest, and with nitrogen can put it further. Its conduction edge passes over up to as many empty levels that are spread over fewer than ten atoms.", "run_times": ["r²SCAN and HSE06 on the channel's crystal (8 atoms): 8 s on 16 vCPUs (Intel Xeon).", "melt, quench and vibrations of the glass with PET-MAD, 6 runs (104 atoms): 1,890 to 2,633 s each on 4 vCPUs (AMD EPYC).", "r²SCAN relaxation of the glass in the DFT code, 6 runs (104 atoms): 141 to 347 s each on 16 vCPUs (AMD EPYC, Intel Xeon).", "levels of the glass in the DFT code, once with HSE06 and twice with dielectric-dependent PBE0, 6 runs (104 atoms): 183 to 404 s each on 16 vCPUs (AMD EPYC, Intel Xeon).", "melt and quench of the insulator on the channel with PET-MAD, 10 runs (273 atoms): 1,153 to 1,416 s each on 16 vCPUs (AMD EPYC).", "r²SCAN relaxation of the stack in the DFT code, 10 runs (369 atoms): 202 to 461 s each on 16 vCPUs (AMD EPYC, Intel Xeon)."]}